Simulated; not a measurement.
{"formula": "Na5InBr6", "space_group": "C2/m", "property": "effective masses", "method": {"name": "r²SCAN+rVV10 without spin–orbit coupling or phonons, as the bare bands' conductivity masses, averaged over each edge's carriers at 300 K", "program": "The DFT code and BoltzTraP2 26.3.1", "known_error": "In our tests against HSE06 with spin–orbit coupling, r²SCAN's mean masses were 8% off for the electrons of 12 semiconductors and 13% off for the holes of nine, which were mostly too light."}, "notes": ["A carrier's mass is the harmonic mean over directions.", "The distance to the next band is the least at one k-point, among the states within 0.1 eV of the edge.", "Spin–orbit coupling on its heavy atoms can change the masses markedly.", "Coordinates of k are in the reciprocal axes of the conventional cell.", "The remaining notes are on the crystal's structure and ground state.", "The gap of a halide in r²SCAN+rVV10 is typically 25 to 35% too narrow, by our tests."], "values": {"electron_mass_mₑ": 0.73, "electron_masses_by_direction_mₑ": {"along b": 0.52, "at 3° from a": 0.53, "at 3° from the normal to the ab plane": 3.8}, "electron_density_of_states_mass_mₑ": 1.2, "effective_density_of_conduction_states_at_300_K_per_cm3": 3.4e+19, "conduction_bottom_at": "zone-boundary point k = (0, 0, 0.5)", "distance_to_the_next_conduction_band_eV": 0.66, "hole_mass_mₑ": 2.6, "hole_masses_by_direction_mₑ": {"along [101]": 1.1, "along b": 6.6, "along [10−1]": 19}, "hole_density_of_states_mass_mₑ": 5.9, "effective_density_of_valence_states_at_300_K_per_cm3": 3.6e+20, "valence_top_at": "near k = (0.24, 0, 0.28)", "distance_to_the_next_valence_band_eV": 1.71}, "structure": {"cell": {"a": 7.413, "b": 12.821, "c": 7.378, "beta": 109.71}, "sites": [["Na", "2a", 0, 0, 0], ["Na", "4g", 0, 0.3385, 0], ["Na", "4h", 0, 0.1681, 0.5], ["In", "2d", 0, 0.5, 0.5], ["Br", "4i", 0.2348, 0, 0.763], ["Br", "8j", 0.2357, 0.1769, 0.241]], "relaxed_in": "r²SCAN+rVV10", "starting_structure": "a calculated one from the Alexandria database"}, "ground_state": {"method": "r²SCAN+rVV10", "program": "dft", "energy_above_hull_meV_per_atom": 31, "magnetic_order": "none"}, "run_times": {"this_property": ["r²SCAN+rVV10 single point with band energies, 5 runs (12 atoms, 3×3×3 k-mesh): from 5 s (bands at 55 k-points) to 19 s (bands at 274 k-points) on 16 vCPUs, summing to 58 s.", "r²SCAN+rVV10 single point with band energies (12 atoms, 3×3×3 k-mesh, bands at 1 k-point): 10 s on 4 vCPUs (Intel Xeon).", "BoltzTraP2, band interpolation and Boltzmann transport (12 atoms, 3 bands, 555 irreducible k-points): 4 s on 4 vCPUs (Intel Xeon).", "Together these used 16 vCPU-minutes."]}}